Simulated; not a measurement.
{"formula": "CaLa6Zn2", "space_group": "C2/m", "property": "orbital make-up of the electronic states", "method": {"name": "r²SCAN, with Löwdin's projections of the states", "program": "our DFT code", "known_error": "In our tests on 61 crystals, our DFT code and VASP agreed within 0.05 eV on a centre and 1 point on a share nine times in ten, but another choice of orbitals often changes a share by 10 to 60% of itself, and typically moves a centre by 0.1 eV, or by 0.3 for an early metal's d and 0.7 for a metal's p."}, "notes": ["Our DFT code projects the states on free atoms' orbitals, made orthogonal by Löwdin's method, and our own script averages over energy, so counts and shares are approximate."], "caution": "The crystal's structure or ground state is in some doubt; see the notes after the results.", "structure": {"cell": {"a": 13.237, "b": 3.804, "c": 12.425, "beta": 109.68}, "sites": [["Ca", "2a", 0, 0, 0], ["La", "4i", 0.03, 0, 0.3265], ["La", "4i", 0.3063, 0, 0.1278], ["La", "4i", 0.3071, 0, 0.4035], ["Zn", "4i", 0.3563, 0, 0.8031]], "relaxed_in": "r²SCAN", "starting_structure": "a calculated one from the Alexandria database"}, "values": {"filled_shells": null, "shares_at_the_fermi_level_percent": null}, "ground_state": {"method": "r²SCAN", "program": "our DFT code", "energy_above_hull_meV_per_atom": 12, "magnetic_order": "ferromagnetic", "kind_of_order_is_decided_in_this_method": false}, "notes_on_the_results": {"notes": ["A run for this analysis departs from the ground state's: a moment differs by 0.22 μB. So one of the two isn't converged, or they are in different states. For that reason its figures, which follow, don't count as the crystal's values. Filled states per atom, of the shells that this analysis covers, with their centre, and in brackets their mean energies around the 10% and the 90% mark: La 5d, 2.5 electrons at −0.97 eV (−2.55 to −0.21); La 4f, 0.1 electrons at −0.65 eV (−2.09 to −0.08); Zn 3d, 10.0 electrons at −7.16 eV (−7.22 to −7.12). Energies are from the Fermi level, and states are counted down to −12 eV, or −17 for La 5d and Zn 3d. A shell may have gaps between its marks, and a little weight in a distant band can pull either one far out. The d shell of La is wide enough to take in part of its neighbours' states, so its count can be too high. The f shell of La is empty in the free atom, so what is counted in it is mixed in from other states, and depends much on the projection.", "A run for this analysis departs from the ground state's: a moment differs by 0.22 μB. So one of the two isn't converged, or they are in different states. For that reason its figures, which follow, don't count as the crystal's values. States at the Fermi level, per eV and per atom of each element: Ca 3d 0.398, La 5d 0.948, La 4f 0.108 and Zn 3d 0.008. So the states there are 5% Ca 3d, 70% La 5d, 8% La 4f and 16% in other orbitals. The d shells of Ca and La are wide enough to take in part of their neighbours' states, so their shares can be too high. The f shell of La is empty in the free atom, so its share depends much on the projection. All the states, of both spins, per eV and atom: 0.897 at the Fermi level. Below it they average 1.038 over 0.3 eV and 1.169 over 1.5 eV, and above it 1.072 and 1.400. Within 1.5 eV of the Fermi level, and averaged over about 0.1 eV, that density is highest (2.22) at the upper end of that range. It is lowest (0.90) at the Fermi level.", "The remaining notes are on the crystal's structure and ground state.", "The magnetic order is undecided, since a rougher run with opposed spins, which are slight within the atomic spheres, ended near or below parallel spins and wasn't followed up. DFT often gives a metal weak moments that the real one lacks, so this one's may not be real."]}, "run_times": {"this_property": ["Our DFT code, r²SCAN single point with density of states, 4 runs (9 atoms, 10×10×10 k-mesh, 18×18×18 k-mesh for the density of states, spin-polarised): 10 to 17 min each on 16 vCPUs (AMD EPYC), summing to 53 min.", "Our DFT code, r²SCAN single point with density of states, 4 runs (9 atoms, 15×15×15 k-mesh, 18×18×18 k-mesh for the density of states, spin-polarised): 19 to 28 min each on 32 vCPUs (AMD EPYC), summing to 96 min.", "Together these used 66 vCPU-hours.", "Of these, the runs added for the analysis of the shells (methods run: r²SCAN) used 32 vCPU-hours.", "Of these, the runs added for the analysis of the Fermi level (methods run: r²SCAN) used 34 vCPU-hours.", "A calculation may also rest on runs that weren't added for it."]}}